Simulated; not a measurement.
{"stack_from_the_bottom_up": "Mo(110) | about 3 O atoms per nm² | Mo(110)", "subject": "The electrical resistance and the adhesion of a join that holds foreign atoms, such as an etch, a precursor or the air leaves, as at the floor of a via in a chip's wiring.", "series": ["Conductors on both sides of about 3 O atoms per nm² (what changes is the conductor)", "Mo(110) | about 3 O atoms per nm² | another conductor (what changes is that conductor, and with it the match of the lattices)", "O between two crystals of Mo(110) (what changes is its amount)", "About 3 foreign atoms per nm² between two crystals of Mo(110) (what changes is their element)"], "method": {"structure": "Plane-wave PAW r²SCAN in our DFT code, at 0 K, with a smooth cutoff centred on 540 eV and no spin–orbit coupling. The slab has 81 atoms and 56 Å², with vacuum beyond it and a dipole correction. Its crystals share one plane lattice, at which each bulk was relaxed along the normal. Each lead's outer planes keep that bulk's spacing, and the upper ones move as one block. The rest was relaxed with 14 k-points in the plane and 0.2 eV of Gaussian smearing, without spin.", "search": "The learned potentials PET-MAD-XS and PET-MAD proposed forms, in 900 relaxations and short anneals. Those varied each crystal's translation and twin, the foreign atoms' places, and the number of each lead's atoms at its face (by whole formula units), which come from or go to its bulk. 4 of 4 independent searches ended within 0.01 J/m² of PET-MAD's lowest. r²SCAN relaxed 13 forms, and the lowest that kept both leads' crystals whole is given, whose start PET-MAD had put 0.05 J/m² over its own. The faces, their orientation and the repeat were chosen, and the foreign atoms were kept at the join and from forming a gas's molecules, so their loss wasn't tried.", "resistance": "Landauer transmission at zero bias between two semi-infinite perfect crystals, from plane-wave PAW DFT in our DFT code, in r²SCAN, PBEsol and LAK (the meta-GGA of Lebeda, Aschebrock and Kümmel), all on one structure. The junction's potential comes from a slab of 161 atoms, with about 15 Å or more of each crystal, k-points that span 38 Å or more, a Gaussian smearing of 0.1 eV and no search for lower electronic states. Each crystal's potential comes from a bulk run of its own. The plane waves fade out smoothly around 540 eV in r²SCAN, 510 eV in PBEsol and 570 eV in LAK. The conductance per area, G, is averaged over the electrons' energies at 300 K, with the atoms at rest, and is summed over 100 inequivalent k-points in r²SCAN, on a fixed mesh of 14×14. With G₁ and G₂ the perfect crystals' ballistic conductances, the specific resistance is 1/G − (1/G₁ + 1/G₂)/2, a formula that takes the arriving electrons' directions to be randomised. 1 fΩ m² is 10⁻¹⁵ Ω m².", "adhesion": "The work of separation is the least that was found for a cut at the join, with the foreign atoms free to take any place on either face, so a fast crack may need more. The leads' atoms only relax after each such move, though that can rebuild a face. None comes from or goes to the bulk on parting, so the faces keep any vacancies of the join. The potentials relaxed 684 partings, and r²SCAN their best 6. Those came from two independent searches, whose works agreed within 0.01 J/m². They tried other places for the foreign atoms only in cuts that ran among them or within about a plane of the nearest, though then from any depth, and only relaxed the other cuts. Each half keeps the stack's plane lattice, and was shaken and relaxed by r²SCAN, with no other search for reconstructions. The energies are single points with 32 k-points and 0.15 eV of smearing, extrapolated to none, each with a search for lower electronic states, which tries other magnetic orders in r²SCAN only. PBEsol and RPBE use r²SCAN's structures, scaled evenly to their own mean volume of the two leads."}, "checks_and_errors": {"resistance": "This method missed its lab check. On sharp joins of 27 pairs of elemental metals, the main method differed from the resistances measured in cold, mostly sputtered multilayers by a factor of 1.8 on average, with 16 too high, and several off by over threefold. A magnet counted by a quarter of the sum of its two spins' resistances. Without the 4 pairs that mix most in those samples the mean factor was 1.6. Where two pairs' measurements differ by over 75%, it ordered them rightly 83% of the time. Through a layer of h-BN it was many orders of magnitude under the one measurement, whose transferred sheet may not have been in clean contact. We found no usable measurement for a conducting liner, a residue or a compound's join. As a second code, SIESTA with TBtrans repeated 88 of our smaller junctions in PBEsol, on the same structures and by the same formula. Of those, 53 had a liner or residue, and 81 were drawn at random. It gave no result on 2 more. It hadn't finished 2 more. Our DFT code's whole resistance differed from SIESTA's by a median 1.9%, and by at most 17%.", "adhesion": "Works of adhesion missed our lab check, on 12 similar pairs, nearly all with Cu. Clean cells at 0 K differed from the measurements, most of which were made hot, by 99% of their size on average (10 too high).", "our_tests_of_these_stacks": "In 12 stacks, longer leads with refined k-points moved the resistance by under 4%, but by 9% through graphene. In eight, denser k-points moved the work by under 1%. The structure is far less sure. Nearly tied forms have differed twofold in resistance. In ten such joins a repeat of 1.6 to 2 times the area, with nearly the same amount, changed the resistance by a median 11% and by up to 33%. It changed the work by a median 11% and by up to 43%, except that the weakest join's doubled. Those changes include any misses of the searches. In 12 drawn at random, a search of twice the effort from another seed ended over 0.01 J/m² lower twice and higher twice, by up to 0.09 J/m² (about 4% of a typical work). ", "limits": "A join with foreign atoms is in the lowest form that was found with the conductors' faces free to rearrange, and not as a process would leave it. Leads of one conductor are aligned or twinned, so their clean join has no ordinary grain boundary and little or no resistance, whereas two conductors' has its own. The repeat is too small for wide islands. Semilocal functionals can make an oxide or a halide conduct too well."}, "layers_in_r²SCAN": {"lower Mo": {"crystal": "bcc", "surface_cells": 8, "principal_strains_in_the_plane_percent": [0.0, 0.0], "strain_along_the_normal_percent": 0.0}, "O": {"atoms": {"O": 2}, "atoms_per_nm2": 3.6, "range_of_their_heights_A": 1.86}, "upper Mo": {"crystal": "bcc", "surface_cells": 8, "principal_strains_in_the_plane_percent": [0.0, 0.0], "strain_along_the_normal_percent": 0.0, "least_angle_between_its_closest_rows_and_those_of_the_crystal_below_deg": 0}, "the_conductor's_atoms_at_the_join_beyond_two_perfect_faces": -1}, "resistance": {"by_method": {"r²SCAN": {"specific_resistance_fOhm_m2": 0.379, "conductance_per_fOhm_m2": 0.8044, "perfect_crystal's_ballistic_conductance_per_fOhm_m2": 1.16, "percent_of_channels_reflected": 30.5, "change_in_the_resistance_on_every_other_k_point_percent": 4.2}, "PBEsol": {"specific_resistance_fOhm_m2": 0.357, "conductance_per_fOhm_m2": 0.8372, "perfect_crystal's_ballistic_conductance_per_fOhm_m2": 1.19, "percent_of_channels_reflected": 29.9, "change_in_the_resistance_on_every_other_k_point_percent": 1.9}, "LAK": {"specific_resistance_fOhm_m2": 0.405, "conductance_per_fOhm_m2": 0.7687, "perfect_crystal's_ballistic_conductance_per_fOhm_m2": 1.12, "percent_of_channels_reflected": 31.2, "change_in_the_resistance_on_every_other_k_point_percent": 2.5}}, "range_across_methods_as_percent_of_their_mean": 12.7, "what_it_adds_to_a_via_of_10_by_10_nm_in_r²SCAN_ohm": 3.79}, "adhesion": {"the weakest cut": {"work_of_separation_J_m2": {"r²SCAN": 4.58, "PBEsol": 4.81, "RPBE": 3.79}, "O_atoms_on_each_half": {"lower": 2, "upper": 0}, "outer_layers_of_each_relaxed_half_ending_at_its_face": {"lower": "8 Mo / 7 Mo / 2 O", "upper": "8 Mo / 8 Mo"}, "work_functions_of_the_parted_faces_in_r²SCAN_eV": {"lower half": 4.57, "upper half": 4.63}}}, "other_low_forms": [{"r²SCAN_energy_over_the_given_form_J_m2": 0.034, "r²SCAN_specific_resistance_fOhm_m2": 0.33}], "with_copper_for_comparison": {"Cu(111) | about 3 O atoms per nm² | Cu(111)": {"specific_resistance_fOhm_m2": {"r²SCAN": 0.345, "PBEsol": 0.337, "LAK": 0.352}, "work_of_separation_J_m2": {"r²SCAN": 2.54, "PBEsol": 2.65, "RPBE": 1.66}}}, "bonds_and_charges_in_r²SCAN": {"O": {"its_atoms": {"O": {"atoms": 2, "mean_bader_charge_e": -1.19}}, "their_neighbours": {"O-O": {"shortest_A": 2.64}, "O-Mo": {"shortest_A": 2.03, "within_2.53_A": {"for_each_atom": 5.0, "mean_A": 2.15}}}, "the_leads'_atoms_within_its_range_of_heights": {"Mo": {"atoms": 7, "mean_bader_charge_e": 0.13}}, "the_leads'_atoms_that_it_touches_beyond_that_range": {"Mo": {"atoms": 6, "mean_bader_charge_e": 0.21}}}, "the leads' deeper relaxed planes": {"lower Mo": {"Mo": {"atoms": 16, "mean_bader_charge_e": 0.01}}, "upper Mo": {"Mo": {"atoms": 13, "mean_bader_charge_e": 0.02}}}, "net_bader_charge_e_per_nm2": {"O": -4.3}}, "notes": ["From the bottom up, the repeat's layers of atoms around the O are 8 Mo / 8 Mo / 1 O / 7 Mo / 1 O / 8 Mo / 8 Mo, with 2.2, 1.3, 0.9, 0.9, 1.3 and 2.2 Å between their mean heights. The plane there that the fewest bonds between the leads' atoms cross has 94% as many as in the lower crystal, counting a bond as fading from 2.81 to 3.14 Å."], "structure": {"about": "The relaxed slab. Its first 16 atoms and its next 16 are perfect crystal, which the lower and the upper lead continue.", "cell_A": [[7.7178, 0.0, 0.0], [2.5726, 7.2764, 0.0], [0.0, 0.0, 34.0]], "atoms_A": [["Mo", 5.145, 3.638, 8.728], ["Mo", 5.145, 6.367, 8.728], ["Mo", 2.573, 1.819, 8.728], ["Mo", 2.573, 4.548, 8.728], ["Mo", 0.0, 0.0, 8.728], ["Mo", 7.718, 2.729, 8.728], ["Mo", 7.718, 5.457, 8.728], ["Mo", 5.145, 0.91, 8.728], ["Mo", 6.432, 4.548, 6.5], ["Mo", 3.859, 0.0, 6.5], ["Mo", 3.859, 2.729, 6.5], ["Mo", 3.859, 5.457, 6.5], ["Mo", 1.286, 0.91, 6.5], ["Mo", 1.286, 3.638, 6.5], ["Mo", 9.004, 6.367, 6.5], ["Mo", 6.432, 1.819, 6.5], ["Mo", 6.512, 4.43, 24.331], ["Mo", 6.512, 7.158, 24.331], ["Mo", 3.94, 2.611, 24.331], ["Mo", 3.94, 5.339, 24.331], ["Mo", 1.367, 0.791, 24.331], ["Mo", 1.367, 3.52, 24.331], ["Mo", 9.085, 6.249, 24.331], ["Mo", 6.512, 1.701, 24.331], ["Mo", 5.226, 3.52, 26.559], ["Mo", 5.226, 6.249, 26.559], ["Mo", 2.653, 1.701, 26.559], ["Mo", 2.653, 4.43, 26.559], ["Mo", 2.653, 7.158, 26.559], ["Mo", 7.799, 2.611, 26.559], ["Mo", 7.799, 5.339, 26.559], ["Mo", 5.226, 0.791, 26.559], ["Mo", 1.288, 0.85, 15.486], ["Mo", 1.306, 3.629, 15.436], ["Mo", 9.056, 6.346, 15.483], ["Mo", 6.382, 1.89, 15.284], ["Mo", 6.453, 4.536, 15.419], ["Mo", 6.434, 7.254, 15.435], ["Mo", 3.863, 2.704, 15.419], ["Mo", 3.894, 5.405, 15.384], ["Mo", 2.57, 1.804, 13.202], ["Mo", 2.574, 4.543, 13.193], ["Mo", 2.578, 7.269, 13.19], ["Mo", 7.729, 2.724, 13.184], ["Mo", 7.732, 5.454, 13.202], ["Mo", 5.147, 0.899, 13.182], ["Mo", 5.131, 3.656, 13.154], ["Mo", 5.151, 6.366, 13.193], ["Mo", 3.858, 2.73, 10.956], ["Mo", 3.856, 5.462, 10.949], ["Mo", 1.288, 0.906, 10.958], ["Mo", 1.289, 3.639, 10.959], ["Mo", 9.007, 6.364, 10.958], ["Mo", 6.432, 1.819, 10.954], ["Mo", 6.431, 4.548, 10.957], ["Mo", 3.858, -0.002, 10.959], ["Mo", 7.769, 2.602, 17.654], ["Mo", 7.704, 5.361, 17.642], ["Mo", 5.245, 0.819, 17.654], ["Mo", 5.185, 3.58, 17.641], ["Mo", 5.125, 6.346, 17.633], ["Mo", 2.666, 1.798, 17.642], ["Mo", 2.597, 4.56, 17.633], ["Mo", 9.085, 6.311, 19.806], ["Mo", 6.477, 1.752, 19.902], ["Mo", 6.508, 4.458, 19.87], ["Mo", 6.51, 7.183, 19.851], ["Mo", 3.915, 2.624, 19.87], ["Mo", 3.99, 5.268, 20.0], ["Mo", 1.312, 0.811, 19.809], ["Mo", 1.344, 3.529, 19.85], ["Mo", 7.8, 5.353, 22.086], ["Mo", 5.22, 0.791, 22.1], ["Mo", 5.24, 3.503, 22.133], ["Mo", 5.223, 6.259, 22.108], ["Mo", 2.641, 1.706, 22.086], ["Mo", 2.644, 4.436, 22.106], ["Mo", 2.651, 7.164, 22.103], ["Mo", 7.799, 2.615, 22.1], ["O", 7.218, 0.707, 16.714], ["O", 3.152, 6.452, 18.573]]}, "run_times": ["r²SCAN relaxation of a bulk crystal, in our DFT code (1 atoms): 4 s on 8 vCPUs (AMD EPYC).", "r²SCAN relaxation of the bulk crystals on their common plane lattice, in our DFT code (1 atoms): 11 s on 8 vCPUs (AMD EPYC).", "search for the stack's forms with the learned potentials PET-MAD-XS and PET-MAD, 4 runs (81 atoms): 933 to 1,001 s each on 16 vCPUs (AMD EPYC, Intel Xeon).", "r²SCAN relaxation of the stack, in our DFT code, 13 runs (80 to 82 atoms): 16 to 29 s each on one H200.", "r²SCAN single point of a strained bulk crystal, in our DFT code (1 atoms): 11 s on 8 vCPUs (AMD EPYC).", "r²SCAN single point, in our DFT code, 3 runs (49 to 81 atoms): 27 to 46 s each on one H200.", "search for the weakest cut with the learned potentials PET-MAD-XS and PET-MAD, 2 runs (81 atoms): 180 to 182 s each on 16 vCPUs (AMD EPYC, Intel Xeon).", "r²SCAN relaxation of one of the parted halves, in our DFT code, 5 runs (40 to 49 atoms): 9 to 13 s each on one H200.", "r²SCAN relaxation of one of the parted halves, in our DFT code, 7 runs (32 to 48 atoms): 57 to 98 s each on 16 vCPUs (AMD EPYC).", "PBEsol relaxation of a bulk crystal, in our DFT code (1 atoms): 7 s on 8 vCPUs (AMD EPYC).", "PBEsol single point, in our DFT code, 2 runs (49 to 81 atoms): 19 to 23 s each on one H200.", "RPBE relaxation of a bulk crystal, in our DFT code (1 atoms): 6 s on 8 vCPUs (AMD EPYC).", "RPBE single point, in our DFT code, 2 runs (49 to 81 atoms): 19 to 25 s each on one H200.", "r²SCAN single point, in our DFT code (32 atoms): 489 s on 16 vCPUs (AMD EPYC).", "PBEsol single point, in our DFT code (32 atoms): 270 s on 16 vCPUs (AMD EPYC).", "RPBE single point, in our DFT code (32 atoms): 225 s on 16 vCPUs (AMD EPYC).", "r²SCAN transmission in our DFT code, 2 runs (161 atoms): 73 to 89 s each on one H200.", "PBEsol transmission in our DFT code (161 atoms): 70 s on one H200.", "LAK transmission in our DFT code (161 atoms): 81 s on one H200."]}